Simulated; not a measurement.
{"formula": "SiC", "space_group": "R3m", "property": "point defect", "of": {"defect": "Si on C's site", "site": ["C", "3a", 0, 0, 0.0357]}, "method": {"name": "r²SCAN supercell at one k-point, searched from several starting structures in PBEsol, corrected for its size, and set against HSE06's band edges", "program": "VASP 6.6.1, with our DFT code for the band edges and the permittivity, and pydefect 0.10.1 for the correction", "known_error": "This sort of defect wasn't checked systematically, but donors' levels deeper than 0.1 eV were 0.4 eV from measured ones on average, and anion vacancies' 0.6 eV; formation energies were 0.5 eV off for Schottky and Frenkel pairs, nearly all in halides, and a like calculation of neutral oxygen vacancies was 0.8 eV off."}, "notes": ["An electron that might trap itself beside it wasn't sought. Only the nearest neighbours are listed, so longer bonds may be left out.", "The remaining notes are on the crystal's structure and ground state.", "The gap in r²SCAN is typically 20 to 30% too narrow, by our tests."], "caution": "Some of these results are doubtful; see the notes after them.", "values": {"stable_charges": null, "transition_levels": null, "formation_energy_with_fermi_level_at_valence_band_top_eV": null, "formation_energy_with_fermi_level_in_mid_gap_eV": null}, "structure": {"cell": {"a": 3.079, "c": 52.864}, "sites": [["Si", "3a", 0, 0, 0], ["Si", "3a", 0, 0, 0.0953], ["Si", "3a", 0, 0, 0.2381], ["Si", "3a", 0, 0, 0.381], ["Si", "3a", 0, 0, 0.5238], ["Si", "3a", 0, 0, 0.6191], ["Si", "3a", 0, 0, 0.8095], ["C", "3a", 0, 0, 0.0357], ["C", "3a", 0, 0, 0.131], ["C", "3a", 0, 0, 0.2739], ["C", "3a", 0, 0, 0.4168], ["C", "3a", 0, 0, 0.5595], ["C", "3a", 0, 0, 0.6548], ["C", "3a", 0, 0, 0.8453]], "relaxed_in": "r²SCAN", "starting_structure": "a calculated one from the Materials Project"}, "ground_state": {"method": "r²SCAN", "program": "our DFT code", "energy_above_hull_meV_per_atom": 0, "magnetic_order": "none"}, "notes_on_the_results": {"notes": ["Charges from +2 to −2 were calculated, in a supercell of 126 atoms whose images lie 9.2 Å apart. There, at one mean-value k-point, away from Γ, VASP relaxed 17 defect structures with PBEsol, and then, with r²SCAN, the best at each charge that the defect held. A relaxation stops, often at its first step in the second functional, once it is predicted to gain under 4 meV more in the first or 8 meV in the second, and that gain is counted. One that runs out of steps may have up to 50 meV left. The size correction (after Kumagai and Oba) uses a static permittivity of 9.8 to 10.2 by axis. Of three sites it is on the one that is lowest at a charge of 0, by 0.01 and 0.01 eV in PBEsol. Its other charges were started only there, and on another site its levels may differ. Of the seven sites that C has, only three were calculated.", "The band edges are HSE06's, by our DFT code, 2.7 eV apart. Aligned by the mean electrostatic potential, HSE06's valence-band top lies 0.49 eV below r²SCAN's, and its conduction-band bottom 0.02 eV above r²SCAN's, whose gap is 2.22 eV with the supercell's settings. Unless it is said below, a deep level stays put while those edges move, so its depth changes by that edge's shift.", "The defect's levels aren't settled, since the search for a trapped hole found only one that has at most a quarter of its orbital on any one atom, and whose depth this method can't give. Such a carrier can still be a small polaron that one atom shares with its neighbours. By r²SCAN or r²SCAN+rVV10, with the self-interaction taken out, most that we examined had over two thirds of their orbital on seven atoms.", "What follows is what came out all the same, and none of it is settled. As the Fermi level rises through the gap, the defect's charge goes from +2 to 0. (+2/0) isn't settled: at a charge of +1, its electron might trap itself in so polar a crystal, and no distortion that would trap it was calculated. Whatever that state's energy, the charges +2 and 0 cross 0.49 eV above the valence-band top and 2.24 eV below the conduction-band bottom. The charge of 0 may not be stable at all, since the state at a charge of +1 may lie lower.", "At a charge of 0, it has 4 Si at 2.13 Å, where C had 4 Si at 1.89 Å. At a charge of +2, it has 4 Si at 2.14 to 2.29 Å, where C had 4 Si at 1.89 Å.", "Formation energy, not settled: 3.99 eV with the Fermi level in mid-gap (3.01 eV at the valence-band top and 3.99 eV at the conduction-band bottom), under the conditions of growth that favour the defect most, with chemical potentials, counted from the elements at 0 K, of 0.00 eV for Si and −0.60 eV for C, in equilibrium with elemental Si. Under the conditions that favour it least, it costs 1.20 eV more.", "These further numbers aren't settled. A state at a charge of +1 isn't counted, since a carrier might trap itself more deeply. If it is counted, then by r²SCAN's own states, at +2, +1 and 0, (+2/+1) lies 0.18 eV above the valence-band top, and (+1/0) lies 0.81 eV above the valence-band top. At a charge of +1 the search for a trapped hole found one that is bound by 0.77 eV, but only 24% of it lies on its leading atom. The distortion that traps the hole costs 0.36 eV, so that its light would peak at 1.61 eV."]}, "run_times": {"this_property": ["Our DFT code, r²SCAN single point (14 atoms, 64 k-points): 6 s on 4 vCPUs (AMD EPYC).", "Our DFT code, HSE06 single point with band energies (14 atoms, 64 k-points, bands at 1 k-point): 23 s on 16 vCPUs (AMD EPYC).", "Our DFT code, r²SCAN single point with band energies (14 atoms, 169 k-points, bands at 4 k-points): 10 s on 4 vCPUs (AMD EPYC).", "Our DFT code, r²SCAN DFPT Γ-point phonons, permittivity and Born charges with their ground state (14 atoms, 64 k-points, further k-points of its own for the field's response): 23 s on 16 vCPUs (AMD EPYC).", "pydefect, finite-size charge corrections, 19 runs: 2 to 8 s each on 4 vCPUs (AMD EPYC), summing to 79 s.", "Its runs, timed or not, include those on the perfect crystal, and any on an element, but not those behind its hull of competing phases."]}}